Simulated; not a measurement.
{"formula": "K2TiHF7", "space_group": "P2_1/m", "property": "Seebeck coefficient against doping and temperature", "of": {"carriers": "holes"}, "method": {"name": "Boltzmann equation at a constant relaxation time, on r²SCAN's bands with spin–orbit coupling", "program": "The DFT code and BoltzTraP2 26.3.1", "known_error": "In our only tests with gaps over 1 eV in r²SCAN, on three oxides and TiCoSb, whose gaps reach 2.2 eV, it fell short of all 14 measured coefficients, typically by a third. Our checks add no k-points between the lines that a note describes, so a value can occasionally be off by several times what they show, above all where many bands cross near an edge, as in a supercell."}, "notes": ["Each mass is that of one parabolic band with as many holes and the same conductivity or Seebeck coefficient.", "While one sign of carrier conducts, the coefficient depends on how the relaxation time changes with energy, and not on its length. The second set of values has scattering in proportion to the density of states, which in doped crystals missed measurements by more, nearly always falling short, and sometimes had the wrong sign.", "Doping only moves the Fermi level in the static crystal's bands, which is crude at 10²¹ per cm³. Phonon drag and polarons are left out, and whether the crystal can be so doped or so heated isn't calculated.", "The remaining notes are on the crystal's structure and ground state.", "The gap of a halide in r²SCAN is typically 25 to 35% too narrow, by our tests."], "caution": "Some of these results are doubtful; see the notes after them.", "values": {"net_doping_per_cm3": [1e+18, 1e+19, 1e+20, 1e+21], "seebeck_coefficient_microvolt_per_K": {"300 K": [860, 662, 464, 263], "600 K": [882, 684, 485, 285], "900 K": [897, 698, 500, 300]}, "seebeck_coefficient_with_scattering_by_density_of_states_microvolt_per_K": {"300 K": [850, 651, 453, 257], "600 K": [883, 685, 486, 286], "900 K": [900, 702, 503, 303]}, "seebeck_coefficient_by_axis_microvolt_per_K": {"best conducting": {"300 K": [867, 669, 470, 271], "600 K": [890, 692, 493, 293], "900 K": [902, 703, 505, 305]}, "second": {"300 K": [851, 653, 454, 252], "600 K": [868, 669, 470, 269], "900 K": [881, 682, 484, 283]}, "third": {"300 K": [830, 632, 434, 236], "600 K": [923, 725, 526, 330], "900 K": [1015, 816, 618, 422]}}, "conductivity_over_relaxation_time_1e18_per_ohm_m_s": {"300 K": [0.0012, 0.012, 0.12, 1.2], "600 K": [0.00079, 0.0079, 0.078, 0.76], "900 K": [0.00055, 0.0055, 0.055, 0.54]}, "conductivity_over_relaxation_time_by_axis_1e18_per_ohm_m_s": {"best conducting": {"300 K": [0.0022, 0.022, 0.22, 2.1], "600 K": [0.0015, 0.015, 0.15, 1.5], "900 K": [0.0011, 0.011, 0.11, 1.1]}, "second": {"300 K": [0.0014, 0.014, 0.14, 1.4], "600 K": [0.00084, 0.0084, 0.084, 0.8], "900 K": [0.00055, 0.0055, 0.055, 0.53]}, "third": {"300 K": [4.6e-05, 0.00046, 0.0045, 0.042], "600 K": [3e-05, 0.0003, 0.003, 0.029], "900 K": [3e-05, 0.0003, 0.003, 0.03]}}, "fermi_level_below_the_valence_band_top_eV": {"300 K": [-0.21, -0.15, -0.09, -0.03], "600 K": [-0.46, -0.34, -0.22, -0.1], "900 K": [-0.73, -0.55, -0.37, -0.19]}, "conductivity_mass_in_electron_masses": {"300 K": [23, 23, 23, 24], "600 K": [36, 36, 36, 37], "900 K": [51, 51, 51, 53]}, "seebeck_mass_in_electron_masses": {"300 K": [17, 17, 17, 16], "600 K": [10, 10, 10, 9.7], "900 K": [7.6, 7.6, 7.5, 7.3]}, "highest_power_factor_over_relaxation_time_1e10_W_per_m_K2_s": {"300 K": 8.2, "600 K": 6.2, "900 K": 4.8}, "doping_at_that_power_factor_per_cm3": {"300 K": 1e+21, "600 K": 1e+21, "900 K": 1e+21}, "seebeck_coefficient_at_that_power_factor_microvolt_per_K": {"300 K": 263, "600 K": 285, "900 K": 300}, "gap_of_these_bands_eV": 5.53}, "structure": {"cell": {"a": 6.247, "b": 5.897, "c": 8.795, "beta": 99.77}, "sites": [["K", "2e", 0.1785, 0.25, 0.166], ["K", "2e", 0.7658, 0.25, 0.5098], ["Ti", "2e", 0.3046, 0.25, 0.7137], ["H", "2e", 0.656, 0.25, 0.957], ["F", "2e", 0.2138, 0.25, 0.4993], ["F", "2e", 0.4091, 0.25, 0.93], ["F", "2e", 0.8097, 0.25, 0.9565], ["F", "4f", 0.0989, 0.027, 0.727], ["F", "4f", 0.4908, 0.5267, 0.312]], "relaxed_in": "r²SCAN", "starting_structure": "a calculated one from the Materials Project"}, "ground_state": {"method": "r²SCAN", "program": "dft", "energy_above_hull_meV_per_atom": 0, "magnetic_order": "none"}, "notes_on_the_results": {"notes": ["The holes are so heavy that they may hop rather than move in bands, which the calculation assumes.", "The bands have a gap of 5.53 eV, against a gap of 5.54 eV without spin–orbit coupling.", "Within 0.3 eV of their top, the valence bands have maxima at the zone-boundary point k = (0, 0, 0.5) (one valley), at the zone-boundary point k = (0, 0, 0.5) (one valley, shared by 2 bands, 0.02 eV lower), at the zone-boundary point k = (0.5, 0.5, −0.5) (one valley, 0.02 eV lower), at Γ (one valley, 0.06 eV lower) and further off at other points. Here k is in the reciprocal axes of the conventional cell. Valleys with a barrier of under 15 meV between them count as one. Where two bands cross, the interpolation can make the crossing look like a valley.", "The sums count the calculated bands' states within 1.2 eV of the band edges, with BoltzTraP2's limit on the Fermi function's argument (fd._FD_XMAX) set to 60. For the second set, our script finds the mean squared velocity at each energy in bins of 0.005 meV, on up to eight randomly shifted k-meshes.", "BoltzTraP2 interpolated the bands from 605 k-points that symmetry leaves distinct, and misses further points near the edges by about 1 meV. The crystal's lattice planes lie up to 8.7 Å apart, so each k-point near a band edge was put on a line of 16 across the zone, at right angles to those planes. As a check, the sums were repeated with lines of half as many, and with a Fourier series that is smoother from one line to the next, each time with other random shifts. That changes the given tables of Seebeck coefficients and conductivities by 1% or less, with a coefficient's size taken as at least 86 μV/K and at most 500.", "The values without an axis are for grains of all orientations side by side. In so low a symmetry the axes are the conductivity's principal ones, which are found anew at each doping and temperature. It can conduct under 5% as well along the third as it does at best, so the coefficient there is of little use.", "The highest power factor is sought among the dopings of 10¹⁷ to 10²¹ per cm³ that give the coefficient the carriers' own sign, and leave the Fermi level within 0.5 eV of the gap. At 300, 600 and 900 K it is still rising at one of those limits."]}, "run_times": {"this_property": ["r²SCAN+SOC single point with band energies, 2 runs (22 atoms, 36 k-points): 25 s (bands at 28 k-points) and 41 s (bands at 40 k-points) on 16 vCPUs.", "r²SCAN+SOC single point with band energies, 3 runs (22 atoms, 36 k-points): from 65 s to 3.4 min (both of those: bands at 190 k-points) on 16 vCPUs (Intel Xeon), summing to 7.2 min.", "BoltzTraP2, band interpolation and Boltzmann transport, 3 runs (22 atoms, 28 bands): from 28 s (605 irreducible k-points) to 36 s (305 irreducible k-points) on 4 vCPUs (AMD EPYC), summing to 93 s.", "BoltzTraP2, band interpolation and search for valleys (22 atoms, 28 bands, 40 irreducible k-points): 2 s on 4 vCPUs (AMD EPYC).", "Together these used 2.3 vCPU-hours."]}}